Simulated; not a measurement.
{"formula": "K3Li2AlF9", "space_group": "P-3m1", "property": "electric field gradients and quadrupole couplings", "method": {"name": "r²SCAN", "program": "dft", "known_error": "In our tests on 74 crystals, none a known magnet or with a U, 83 quadrupole couplings lay typically 10% from the measured ones, but small ones can be far off, and in four salts with nearly degenerate d orbitals Fe's Mössbauer splittings were mostly 1.6 to 3 times too large."}, "notes": ["The gradients are for atoms at rest. Vzz is the tensor's principal value of largest size. A coupling is the size of eQVzz/h, for the isotope's tabulated quadrupole moment Q (Stone, IAEA, INDC(NDS)-0833, 2021). A site's number counts its element's sites in the structure's order.", "The gradients are those of the magnetic state, whose order, uneven filling of the orbitals or slight distortion can give a site a gradient or an asymmetry that the structure's symmetry forbids. Where it makes a site's atoms differ, the largest is given. An NQR line leaves out the hyperfine field of that order, which would split it.", "The remaining notes are on the crystal's structure and ground state.", "r²SCAN can give a metal moments that are too large, or that the real one lacks, and can choose the wrong order."], "caution": "Some of these results are doubtful; see the notes after them.", "values": {"sites": {"K1": {"Vzz_1e21_V_per_m2": 0.94, "asymmetry": 0.0, "isotope": "39K", "quadrupole_coupling_size_MHz": 1.36, "highest_NQR_line_MHz": 0.682}, "K2": {"Vzz_1e21_V_per_m2": 0.28, "asymmetry": 0.0, "isotope": "39K", "quadrupole_coupling_size_MHz": 0.403, "highest_NQR_line_MHz": 0.202}, "Li": {"Vzz_1e21_V_per_m2": -0.01}, "Al": {"Vzz_1e21_V_per_m2": 0.0}, "F1": {"Vzz_1e21_V_per_m2": 14.7, "asymmetry": 0.08}, "F2": {"Vzz_1e21_V_per_m2": 6.79, "asymmetry": 0.01}}}, "structure": {"cell": {"a": 5.474, "c": 6.961}, "sites": [["K", "1a", 0, 0, 0], ["K", "2d", "1/3", "2/3", 0.3251], ["Li", "2d", "1/3", "2/3", 0.808], ["Al", "1b", 0, 0, 0.5], ["F", "3e", 0.5, 0, 0], ["F", "6i", 0.1562, 0.8438, 0.6506]], "relaxed_in": "r²SCAN", "starting_structure": "a calculated one from the Alexandria database"}, "ground_state": {"method": "r²SCAN", "program": "dft", "energy_above_hull_meV_per_atom": 26, "magnetic_order": "ferromagnetic", "kind_of_order_is_decided_in_this_method": false}, "notes_on_the_results": {"notes": ["At Al, Vzz is under 0.005 in size, and is counted as zero.", "At K1, K2, Li, F1 and F2, a coarser mesh of k-points may change the gradient by up to a quarter, or by 0.04 × 10²¹ V/m² where it is small.", "At Li the asymmetry comes out as 0.00, and 7Li's coupling and highest NQR line as 0.011 and 0.006 MHz. Only Vzz is given as a value, and it shows only that the gradient is near zero, since in a metal so small a one may be mostly the k-mesh's noise.", "The remaining notes are on the crystal's structure and ground state.", "The magnetic order is undecided, since the lowest states are too close to rank with confidence.", "The ground state's Fermi level lies about 0.2 eV below a gap of about 8.6 eV, with 1 hole between them for every 15 atoms. The crystal's carriers and moments are those of holes in its anions' p bands. A functional without exact exchange spreads such holes too far, and so can a hybrid on the same symmetric structure. A real crystal would probably trap them, on single anions or in bonds between two, and not be a magnetic metal."]}, "run_times": {"this_property": ["r²SCAN single point with electric field gradients, 2 runs (15 atoms, spin-polarised): 19 s (486 k-points) and 58 s (1,152 k-points) on 16 vCPUs (Intel Xeon)."]}}